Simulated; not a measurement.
{"formula": "SrFeF6", "space_group": "R-3m", "property": "magnetic moments under pressure", "method": {"name": "r²SCAN+U (U = 2.5 eV on Fe), from cells of slightly less and more volume with the shape and atoms relaxed, at 0 K", "program": "dft", "known_error": "In our tests of r²SCAN on three strongly magnetic metals, the net moment's fall with pressure was within 12% of the measured one in two of them, but three times too small in YFe₂, and in 29 crystals whose d ln m/d ln V was 1 or more, another meta-GGA found no magnetic order in half, and typically differed by a factor of two in the rest."}, "notes": ["The remaining notes are on the crystal's structure and ground state.", "r²SCAN+U can choose the wrong magnetic order, or give one to a crystal that really has none."], "caution": "Some of these results are doubtful; see the notes after them.", "structure": {"cell": {"a": 7.169, "c": 6.764}, "sites": [["Sr", "3a", 0, 0, 0], ["Fe", "3b", 0, 0, 0.5], ["F", "18h", 0.1176, 0.8824, 0.6674]], "relaxed_in": "r²SCAN+U (U = 2.5 eV on Fe)", "starting_structure": "a calculated one, made by putting other elements into a structure from the Materials Project or the Crystallography Open Database and relaxing it with the learned potential PET-OMat"}, "values": {"log_moment_slope_with_log_volume": 0.07, "hydrostatic_bulk_modulus_GPa": 66.8}, "ground_state": {"method": "r²SCAN+U", "program": "dft", "energy_above_hull_meV_per_atom": 11, "magnetic_order": "ferromagnetic", "kind_of_order_is_decided_in_this_method": false}, "notes_on_the_results": {"notes": ["With 2% less and more volume (steps of 0.02 in ln V), and the shape and atoms relaxed, in the same magnetic order, the pressure changes by +1.42 and −1.26 GPa, which is a bulk modulus of 66.8 GPa. Each 1% of volume changes a by 0.39% and c by 0.23%.", "The integral of the spin density's size, which is 0.53 μB per atom, changes by −0.14% when squeezed and by +0.14% when stretched, so d ln m/d ln V is 0.07. The net moment doesn't change.", "Its elastic constants didn't settle whether the structure is mechanically stable, and these results are for it with its symmetry kept.", "The remaining notes are on the crystal's structure and ground state.", "The crystal lies 11 meV per atom above another structure of this formula, one built by analogy in space group P-1.", "The magnetic order is undecided, since the lowest states are too close to rank with confidence.", "The Fe ions lie on a symmetry axis and, by a rough count from the net moment, may have their d level partly filled. Uniform strains that split it led to no clearly lower state, but no run started from a Jahn–Teller distortion that alternates from ion to ion. So r²SCAN+U could have missed a gap that needs such a distortion, or an order of the orbitals or charges.", "The crystal comes out as a metal with its U, which suits insulators: a U favours moments, and an order of charges or orbitals that would open a gap can be missed."]}, "run_times": {"this_property": ["r²SCAN+U relaxation in a fixed cell, 5 runs (8 atoms, 1,024 k-points, spin-polarised): from 10 s (1 step) to 21 s (3 steps) on 16 vCPUs (AMD EPYC), summing to 76 s."]}}